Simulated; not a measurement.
{"formula": "Ba2SrBiO6", "space_group": "R-3", "property": "relaxed structure and formation energy", "method": {"name": "r²SCAN", "program": "dft", "known_error": "On oxides and halides in our tests, it missed measured formation enthalpies by 0.07 eV per atom and volumes by 1% on average. Its competing phases and elements may have used any of our builds. Put on one zero, their energies agreed within 0.13 meV per atom in nine of ten, but about one magnetic run in fifty ended in another state."}, "notes": ["A learned potential took the relaxation's first steps, and DFT finished it. No distortion of lower symmetry was looked for, except any that an order of spins or orbitals brings, so the crystal may be unstable against one.", "The values with spin–orbit coupling rest on a further run, with no atom moved and the spins started along c. All the others leave it out. In our tests on four compounds of Pb, formation energies lay 0.12 eV per atom below measured enthalpies on average without the coupling, and 0.03 below with it.", "The hull is built from a list of measured and predicted phases of these elements, in the same method. Most of those were relaxed by a learned potential and then loosely by DFT, which in a few left the potential's cell as it was.", "Without spin–orbit coupling, which lowers free atoms of Tl, Pb, Bi and Po, the cohesive energy is too high.", "The states at the Fermi level are averaged over about 0.1 eV.", "Through its 9 O, Ba shares faces with 1 Sr and 1 Bi, edges with 6 Ba, 3 Sr and 3 Bi, and corners with 6 Ba. Through its 6 O, Sr shares faces with 2 Ba, edges with 6 Ba, and corners with 6 Bi. Through its 6 O, Bi shares faces with 2 Ba, edges with 6 Ba, and corners with 6 Sr.", "The formation energy is relative to bcc Ba, fcc Sr (ferromagnetic in r²SCAN, unlike the real metal; the moments lower that metal by about 8 meV per Sr atom), rhombohedral Bi and O₂ molecules.", "Our list of phases has no other structure of this formula, so none was compared.", "r²SCAN can give a metal moments that are too large, or that the real one lacks, and can choose the wrong order."], "caution": "Some of these results are doubtful; see the notes after them.", "structure": {"cell": {"a": 6.323, "c": 14.965}, "sites": [["Ba", "6c", 0, 0, 0.2556], ["Sr", "3a", 0, 0, 0], ["Bi", "3b", 0, 0, 0.5], ["O", "18f", 0.0326, 0.44, 0.2472]], "relaxed_in": "r²SCAN", "before_relaxation": {"source": "a calculated one from the Alexandria database", "space_group": "R-3", "cell": {"a": 6.406, "c": 15.212}, "sites": [["Ba", "6c", 0, 0, 0.257], ["Sr", "3a", 0, 0, 0], ["Bi", "3b", 0, 0, 0.5], ["O", "18f", 0.0317, 0.4381, 0.2478]]}}, "values": {"formation_energy_eV_per_atom": -2.184, "energy_above_hull_meV_per_atom": 67, "cohesive_energy_eV_per_atom": 4.7, "band_gap_eV": 0.0, "states_at_fermi_level_per_eV_per_atom": 0.58, "unenhanced_sommerfeld_coefficient_mJ_per_K2_per_mol_of_atoms": 1.37, "density_g_per_cm3": 6.42, "volume_Å3_per_atom": 17.27, "magnetic_order": "ferromagnetic", "kind_of_order_is_decided_in_this_method": true, "net_moment_μB_per_formula_unit": 1.0, "formation_energy_with_spin_orbit_eV_per_atom": -2.138, "band_gap_with_spin_orbit_eV": 0.0, "states_at_fermi_level_with_spin_orbit_per_eV_per_atom": 0.58, "dimensions_of_bonding": 3, "is_polar": false, "nearest_neighbours_Å": {"Bi–O": 2.1, "Sr–O": 2.43, "Ba–O": 2.69}, "neighbours": {"Ba": "9 O (3 at 2.69, 3 at 2.99 and 3 at 3.27 Å) [3 more O at 3.65 Å]", "Sr": "6 O at 2.43 Å [SrO₆ octahedron, angles 86 to 94°]", "Bi": "6 O at 2.10 Å [BiO₆ octahedron]", "O": "1 Bi at 2.10 Å, 1 Sr at 2.43 Å and 3 Ba (1 at 2.69, 1 at 2.99 and 1 at 3.27 Å)"}, "shortest_distances_of_other_pairs_Å": {"Ba–Bi": 3.66, "Ba–Sr": 3.83}, "lowest_mixture_of_other_formulas": [{"formula": "Ba3SrBi2O9", "space_group": "C2", "share_of_atoms": 0.75, "formation_energy_eV_per_atom": -2.187, "structure_is_from": "our own calculations"}, {"formula": "BaO2", "space_group": "I4/mmm", "share_of_atoms": 0.15, "formation_energy_eV_per_atom": -2.087, "structure_is_from": "the Materials Project"}, {"formula": "SrO", "space_group": "Fm-3m", "share_of_atoms": 0.1, "formation_energy_eV_per_atom": -2.976, "structure_is_from": "the Materials Project"}], "energy_above_that_mixture_meV_per_atom": 67}, "notes_on_the_results": {"notes": ["The crystal's carriers and moments are those of holes in its anions' p bands. A functional without exact exchange spreads such holes too far, and so can a hybrid on the same symmetric structure. A real crystal would probably trap them, on single anions or in bonds between two, and not be a magnetic metal."]}, "run_times": {"relaxation_and_ground_state": ["The learned potential PET-MAD, first guess at the structure, which DFT may not use (10 atoms): 13 s on 4 vCPUs (AMD EPYC).", "r²SCAN single point, 5 runs (10 atoms): from 9 s (162 k-points, light settings) to 23 s (162 k-points, spin-polarised, light settings) on 4 vCPUs (AMD EPYC), summing to 70 s.", "r²SCAN single point, 7 runs: from 7 s (20 atoms, 81 k-points, spin-polarised, light settings) to 21 s (20 atoms, 108 k-points, spin-polarised, light settings) on 16 vCPUs (AMD EPYC), summing to 85 s.", "r²SCAN relaxation (10 atoms, 6×6×6 k-mesh, spin-polarised, 5 steps): 13 s on 16 vCPUs (AMD EPYC).", "r²SCAN single point with band energies, 3 runs (10 atoms, 8×8×8 k-mesh, spin-polarised): from 12 s (bands at 15 k-points) to 21 s (bands at 246 k-points) on 16 vCPUs (AMD EPYC), summing to 48 s.", "r²SCAN single point with density of states (10 atoms, 5×5×5 k-mesh, 10×10×10 k-mesh for the density of states, spin-polarised): 18 s on 16 vCPUs (AMD EPYC).", "r²SCAN+SOC single point with density of states (10 atoms, 5×5×5 k-mesh, 10×10×10 k-mesh for the density of states): 35 s on 16 vCPUs (AMD EPYC).", "Together these used 59 vCPU-minutes."]}}